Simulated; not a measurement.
{"formula": "YTaO4", "space_group": "Cmc2_1", "property": "spontaneous polarisation and its reversal", "method": {"name": "r²SCAN, by the Berry phase along a path from a relaxed non-polar structure, at 0 K", "program": "The DFT code, with our own scripts for that structure, the path, the branch and the barrier", "known_error": "In our tests on 22 ferroelectric phases, the polarisation at 0 K was typically 28% from the one measured at finite temperature and usually too high, by half or more in all five with barriers under 5 meV per atom. At worst it was 6.6 times the measured one in SrBi₂Ta₂O₉ and 3.5 times in Sn₂P₂S₆, or 1.9 and 2.3 times other published values, which we took up only after seeing those misses. No measurement tests the barrier or the field."}, "notes": ["The polarisation is the change from the reference, a non-polar structure halfway to the reversed crystal, on the one branch that the Berry phase follows over 7 points of a path from there to the crystal, which are interpolated and not relaxed. It is the charge that this route carries, and one that moves other atoms, or turns whole molecules, can give another size or the opposite sign.", "The reference was relaxed with its symmetry held, and is given with its own axes, origin and order of sites.", "The reference is the top of the path. Another route could be easier.", "The ideal field comes from the path's steepest slope of the energy against the polarisation, with the whole crystal turning over at once. Real crystals switch at far lower fields, by moving the walls between domains, if they don't break down first.", "References were sought only in the crystal's primitive cell. An antipolar order that needs a larger cell wasn't tried, and could lie far lower, even below the crystal.", "The values leave out spin–orbit coupling.", "The remaining notes are on the crystal's structure and ground state.", "In a wide-gap oxide of Ti, V, Nb, Ta, Mo or W, the gap in r²SCAN is typically 0 to 15% below the measured edge of absorption, by our tests."], "caution": "Some of these results are doubtful; see the notes after them.", "values": {"spontaneous_polarisation_μC_per_cm2": 45.3, "switching_barrier_upper_bound_meV_per_atom": 24.2, "polar_well_depth_upper_bound_meV_per_atom": 24.2, "ideal_switching_field_upper_bound_MV_per_cm": 10.0, "its_components_along_the_axes_μC_per_cm2": {"c": -45.3}, "quanta_between_branches_μC_per_cm2": {"c": 55.1}, "shifts_along_the_polarisation_Å": {"Y": 0.45, "Ta": 0.12, "O1": -0.18, "O2": 0.29, "O3": 0.25, "O4": -0.36}, "reference_band_gap_eV": 3.5, "reference_energy_above_the_crystal_meV_per_atom": 24.2, "reference_structure": {"space_group": "Cmcm", "cell": {"a": 3.854, "b": 15.637, "c": 5.439}, "sites": [["Y", "4c", 0, 0.299, 0.25], ["Ta", "4c", 0, 0.0867, 0.25], ["O", "4a", 0, 0, 0], ["O", "4c", 0, 0.6015, 0.25], ["O", "8f", 0, 0.1847, 0.5025]]}}, "structure": {"cell": {"a": 3.847, "b": 15.114, "c": 5.41}, "sites": [["Y", "4a", 0, 0.1918, 0], ["Ta", "4a", 0, 0.4149, 0.0605], ["O", "4a", 0, 0.0981, 0.6164], ["O", "4a", 0, 0.2989, 0.2812], ["O", "4a", 0, 0.3338, 0.7844], ["O", "4a", 0, 0.4757, 0.3987]], "relaxed_in": "r²SCAN", "starting_structure": "a calculated one from the Alexandria database"}, "ground_state": {"method": "r²SCAN", "program": "dft", "energy_above_hull_meV_per_atom": 89, "magnetic_order": "none"}, "notes_on_the_results": {"notes": ["The shifts of the crystal's sites run from the reference to the crystal, and are measured from the mean of the O atoms. The largest shift in any direction is 0.51 Å, of O.", "The path has a gap at every point that was calculated.", "Another reference, in space group Cmcm, lies 140 meV per atom above the crystal. Its unrelaxed path's barrier is 140 meV per atom. By that route the polarisation would be 9.8 μC/cm² along +c, since other atoms end in other places, and so more or less charge is carried across the crystal.", "The search went on to far references, which take a large shear, or a shift of over 1.2 Å for some atom or 0.56 Å as a root mean square, but any that DFT was given couldn't be relaxed, or changed too far as it relaxed.", "The remaining notes are on the crystal's structure and ground state.", "The crystal lies 89 meV per atom above another structure of this formula, a measured one (COD 1535553) in space group P2/c."]}, "run_times": {"this_property": ["r²SCAN relaxation, 4 runs (12 atoms, 60 k-points): from 9 s (2 steps) to 33 s (19 steps) on 4 vCPUs (AMD EPYC), summing to 72 s.", "r²SCAN single point, 3 runs (12 atoms): from 10 s (288 k-points) to 15 s (240 k-points) on 4 vCPUs (AMD EPYC), summing to 36 s.", "r²SCAN single point with band energies, 5 runs (12 atoms): from 8 s (60 k-points, bands at 35 k-points) to 14 s (72 k-points, bands at 102 k-points) on 4 vCPUs (AMD EPYC), summing to 53 s.", "r²SCAN single point with Berry-phase polarisation, 13 runs (12 atoms, 245 k-points): 11 to 15 s each on 4 vCPUs (AMD EPYC), summing to 3.0 min.", "Together these used 23 vCPU-minutes."]}}